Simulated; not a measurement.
{"series": "Core levels of the products of the adsorption of Sn(NMe2)4 on monoclinic HfO₂(001)", "what_changes": "how the surface is ended", "about": "These values are gathered from the members' own records, and the series may have further members that aren't given here. A pair of members is compared in the methods that have both. The methods disagree on it if two put it in opposite orders, each by more than any stated margin, and it's otherwise too close to tell if one is within that margin. Signs are counted likewise. A percentage is null where the mean size is within the margin. Agreement between methods doesn't show that they're right.", "quantities": [{"quantity": "Sn 3d5/2 binding energy from the clean face's vacuum level, in eV", "methods_and_checks": ["Plane-wave PAW DFT in VASP 6.6.1, as the difference of total energies with and without a core hole, corrected on a surface for the hole's periodic images. Each functional takes the same structure, which r²SCAN+rVV10 in our DFT code relaxed, mostly from a learned potential's proposal. Each element's binding energies are tied to one measured line, so the functionals' agreement on their size shows little, and it's their changes between members that test them. The runs have a frozen core, and on our test molecules r²SCAN's 2p shifts of Al, Si, P and S were on average 6 to 7% larger than all-electron PySCF's, by up to 0.6 eV, and some metals' were off by as large a share or more. A small shift whose initial- and final-state parts nearly cancel can be off by a larger one. A member with unlike atoms of an element gives the sort that its note names. Unless the quantity names an element, that atom can be of another element from one member to the next, as the one that binds comes first. Outside metals each face has its own zero, its vacuum level, so a change of binding energy between faces includes that of their potentials, and spectra wouldn't show it as it stands. Members can differ in their site and coverage, and their own records have the known errors."], "members": [{"member": "aminated monoclinic HfO₂(001), with 3.8 bridging NH₂ and 3.8 bridging OH per nm²", "note": "3d5/2 of Sn in C8H25N4Sn, bonded to 4 N, and to N of the surface; its sort is unchecked against measurements", "r²SCAN": 490.65, "HSE06": 490.79, "PBEsol": 490.4}, {"member": "hydroxylated monoclinic HfO₂(001), with 7.6 bridging OH per nm²", "note": "3d5/2 of Sn in C8H25N4Sn, bonded to 4 N, and to 2 O of the surface; its sort is unchecked against measurements", "r²SCAN": 491.63, "HSE06": 491.8, "PBEsol": 491.36}], "agreement": {"margin": 0.1, "all methods": {"on_each_member's_sign": {"agree": 2, "disagree": 0}, "on_each_pair's_order": {"agree": 1, "disagree": 0}}, "HSE06 against r²SCAN": {"on_each_member's_sign": {"agree": 2, "disagree": 0}, "on_each_pair's_order": {"agree": 1, "disagree": 0}, "mean_difference": 0.155, "mean_absolute_difference_as_percent_of_the_mean_size": 0.0, "mean_absolute_difference_in_changes_between_members_as_percent_of_their_mean_size": 3.1}, "PBEsol against r²SCAN": {"on_each_member's_sign": {"agree": 2, "disagree": 0}, "on_each_pair's_order": {"agree": 1, "disagree": 0}, "mean_difference": -0.26, "mean_absolute_difference_as_percent_of_the_mean_size": 0.1, "mean_absolute_difference_in_changes_between_members_as_percent_of_their_mean_size": 2.0}}}, {"quantity": "shift from free Sn(NMe2)4's Sn bonded to 4 N, in eV", "methods_and_checks": ["Plane-wave PAW DFT in VASP 6.6.1, as the difference of total energies with and without a core hole, corrected on a surface for the hole's periodic images. Each functional takes the same structure, which r²SCAN+rVV10 in our DFT code relaxed, mostly from a learned potential's proposal. Each element's binding energies are tied to one measured line, so the functionals' agreement on their size shows little, and it's their changes between members that test them. The runs have a frozen core, and on our test molecules r²SCAN's 2p shifts of Al, Si, P and S were on average 6 to 7% larger than all-electron PySCF's, by up to 0.6 eV, and some metals' were off by as large a share or more. A small shift whose initial- and final-state parts nearly cancel can be off by a larger one. A member with unlike atoms of an element gives the sort that its note names. Unless the quantity names an element, that atom can be of another element from one member to the next, as the one that binds comes first. Outside metals each face has its own zero, its vacuum level, so a change of binding energy between faces includes that of their potentials, and spectra wouldn't show it as it stands. Members can differ in their site and coverage, and their own records have the known errors."], "members": [{"member": "aminated monoclinic HfO₂(001), with 3.8 bridging NH₂ and 3.8 bridging OH per nm²", "note": "3d5/2 of Sn in C8H25N4Sn, bonded to 4 N, and to N of the surface; counted from free Sn(NMe2)4's Sn bonded to 4 N; its sort is unchecked against measurements", "r²SCAN": -0.82, "HSE06": -0.79, "PBEsol": -0.93}, {"member": "hydroxylated monoclinic HfO₂(001), with 7.6 bridging OH per nm²", "note": "3d5/2 of Sn in C8H25N4Sn, bonded to 4 N, and to 2 O of the surface; counted from free Sn(NMe2)4's Sn bonded to 4 N; its sort is unchecked against measurements", "r²SCAN": 0.15, "HSE06": 0.22, "PBEsol": 0.03}], "agreement": {"margin": 0.1, "all methods": {"on_each_member's_sign": {"agree": 1, "disagree": 0, "too_close_to_tell": 1}, "on_each_pair's_order": {"agree": 1, "disagree": 0}}, "HSE06 against r²SCAN": {"on_each_member's_sign": {"agree": 2, "disagree": 0}, "on_each_pair's_order": {"agree": 1, "disagree": 0}, "mean_difference": 0.05, "mean_absolute_difference_as_percent_of_the_mean_size": 10.3, "mean_absolute_difference_in_changes_between_members_as_percent_of_their_mean_size": 4.1}, "PBEsol against r²SCAN": {"on_each_member's_sign": {"agree": 1, "disagree": 0, "too_close_to_tell": 1}, "on_each_pair's_order": {"agree": 1, "disagree": 0}, "mean_difference": -0.115, "mean_absolute_difference_as_percent_of_the_mean_size": 23.7, "mean_absolute_difference_in_changes_between_members_as_percent_of_their_mean_size": 1.0}}}, {"quantity": "N 1s binding energy from the clean face's vacuum level, in eV", "methods_and_checks": ["Plane-wave PAW DFT in VASP 6.6.1, as the difference of total energies with and without a core hole, corrected on a surface for the hole's periodic images. Each functional takes the same structure, which r²SCAN+rVV10 in our DFT code relaxed, mostly from a learned potential's proposal. Each element's binding energies are tied to one measured line, so the functionals' agreement on their size shows little, and it's their changes between members that test them. The runs have a frozen core, and on our test molecules r²SCAN's 2p shifts of Al, Si, P and S were on average 6 to 7% larger than all-electron PySCF's, by up to 0.6 eV, and some metals' were off by as large a share or more. A small shift whose initial- and final-state parts nearly cancel can be off by a larger one. A member with unlike atoms of an element gives the sort that its note names. Unless the quantity names an element, that atom can be of another element from one member to the next, as the one that binds comes first. Outside metals each face has its own zero, its vacuum level, so a change of binding energy between faces includes that of their potentials, and spectra wouldn't show it as it stands. Members can differ in their site and coverage, and their own records have the known errors."], "members": [{"member": "aminated monoclinic HfO₂(001), with 3.8 bridging NH₂ and 3.8 bridging OH per nm²", "note": "1s of N in C8H25N4Sn, bonded to 2 C and Sn, and to Hf of the surface; its sort is unchecked against measurements", "r²SCAN": 402.4, "HSE06": 402.47, "PBEsol": 402.53}, {"member": "hydroxylated monoclinic HfO₂(001), with 7.6 bridging OH per nm²", "note": "1s of N in C8H25N4Sn, bonded to 2 C and Sn, and to Hf of the surface; its sort is unchecked against measurements", "r²SCAN": 403.28, "HSE06": 403.39, "PBEsol": 403.42}], "agreement": {"margin": 0.1, "all methods": {"on_each_member's_sign": {"agree": 2, "disagree": 0}, "on_each_pair's_order": {"agree": 1, "disagree": 0}}, "HSE06 against r²SCAN": {"on_each_member's_sign": {"agree": 2, "disagree": 0}, "on_each_pair's_order": {"agree": 1, "disagree": 0}, "mean_difference": 0.09, "mean_absolute_difference_as_percent_of_the_mean_size": 0.0, "mean_absolute_difference_in_changes_between_members_as_percent_of_their_mean_size": 4.5}, "PBEsol against r²SCAN": {"on_each_member's_sign": {"agree": 2, "disagree": 0}, "on_each_pair's_order": {"agree": 1, "disagree": 0}, "mean_difference": 0.135, "mean_absolute_difference_as_percent_of_the_mean_size": 0.0, "mean_absolute_difference_in_changes_between_members_as_percent_of_their_mean_size": 1.1}}}, {"quantity": "shift from free Sn(NMe2)4's N bonded to 2 C and Sn, in eV", "methods_and_checks": ["Plane-wave PAW DFT in VASP 6.6.1, as the difference of total energies with and without a core hole, corrected on a surface for the hole's periodic images. Each functional takes the same structure, which r²SCAN+rVV10 in our DFT code relaxed, mostly from a learned potential's proposal. Each element's binding energies are tied to one measured line, so the functionals' agreement on their size shows little, and it's their changes between members that test them. The runs have a frozen core, and on our test molecules r²SCAN's 2p shifts of Al, Si, P and S were on average 6 to 7% larger than all-electron PySCF's, by up to 0.6 eV, and some metals' were off by as large a share or more. A small shift whose initial- and final-state parts nearly cancel can be off by a larger one. A member with unlike atoms of an element gives the sort that its note names. Unless the quantity names an element, that atom can be of another element from one member to the next, as the one that binds comes first. Outside metals each face has its own zero, its vacuum level, so a change of binding energy between faces includes that of their potentials, and spectra wouldn't show it as it stands. Members can differ in their site and coverage, and their own records have the known errors."], "members": [{"member": "aminated monoclinic HfO₂(001), with 3.8 bridging NH₂ and 3.8 bridging OH per nm²", "note": "1s of N in C8H25N4Sn, bonded to 2 C and Sn, and to Hf of the surface; counted from free Sn(NMe2)4's N bonded to 2 C and Sn; its sort is unchecked against measurements", "r²SCAN": -0.98, "HSE06": -0.97, "PBEsol": -1.02}, {"member": "hydroxylated monoclinic HfO₂(001), with 7.6 bridging OH per nm²", "note": "1s of N in C8H25N4Sn, bonded to 2 C and Sn, and to Hf of the surface; counted from free Sn(NMe2)4's N bonded to 2 C and Sn; its sort is unchecked against measurements", "r²SCAN": -0.1, "HSE06": -0.05, "PBEsol": -0.13}], "agreement": {"margin": 0.1, "all methods": {"on_each_member's_sign": {"agree": 1, "disagree": 0, "too_close_to_tell": 1}, "on_each_pair's_order": {"agree": 1, "disagree": 0}}, "HSE06 against r²SCAN": {"on_each_member's_sign": {"agree": 1, "disagree": 0, "too_close_to_tell": 1}, "on_each_pair's_order": {"agree": 1, "disagree": 0}, "mean_difference": 0.03, "mean_absolute_difference_as_percent_of_the_mean_size": 5.6, "mean_absolute_difference_in_changes_between_members_as_percent_of_their_mean_size": 4.5}, "PBEsol against r²SCAN": {"on_each_member's_sign": {"agree": 1, "disagree": 0, "too_close_to_tell": 1}, "on_each_pair's_order": {"agree": 1, "disagree": 0}, "mean_difference": -0.035, "mean_absolute_difference_as_percent_of_the_mean_size": 6.5, "mean_absolute_difference_in_changes_between_members_as_percent_of_their_mean_size": 1.1}}}, {"quantity": "C 1s binding energy from the clean face's vacuum level, in eV", "methods_and_checks": ["Plane-wave PAW DFT in VASP 6.6.1, as the difference of total energies with and without a core hole, corrected on a surface for the hole's periodic images. Each functional takes the same structure, which r²SCAN+rVV10 in our DFT code relaxed, mostly from a learned potential's proposal. Each element's binding energies are tied to one measured line, so the functionals' agreement on their size shows little, and it's their changes between members that test them. The runs have a frozen core, and on our test molecules r²SCAN's 2p shifts of Al, Si, P and S were on average 6 to 7% larger than all-electron PySCF's, by up to 0.6 eV, and some metals' were off by as large a share or more. A small shift whose initial- and final-state parts nearly cancel can be off by a larger one. A member with unlike atoms of an element gives the sort that its note names. Unless the quantity names an element, that atom can be of another element from one member to the next, as the one that binds comes first. Outside metals each face has its own zero, its vacuum level, so a change of binding energy between faces includes that of their potentials, and spectra wouldn't show it as it stands. Members can differ in their site and coverage, and their own records have the known errors."], "members": [{"member": "aminated monoclinic HfO₂(001), with 3.8 bridging NH₂ and 3.8 bridging OH per nm²", "note": "1s of C in C8H25N4Sn, bonded to 3 H and N; the mean of 6 at 289.62 and 2 at 290.43 in r²SCAN; its sort is unchecked against measurements", "r²SCAN": 289.83, "HSE06": 289.87, "PBEsol": 289.75}, {"member": "hydroxylated monoclinic HfO₂(001), with 7.6 bridging OH per nm²", "note": "1s of C in C8H25N4Sn, bonded to 3 H and N; its sort is unchecked against measurements", "r²SCAN": 290.92, "HSE06": 290.99, "PBEsol": 290.86}], "agreement": {"margin": 0.1, "all methods": {"on_each_member's_sign": {"agree": 2, "disagree": 0}, "on_each_pair's_order": {"agree": 1, "disagree": 0}}, "HSE06 against r²SCAN": {"on_each_member's_sign": {"agree": 2, "disagree": 0}, "on_each_pair's_order": {"agree": 1, "disagree": 0}, "mean_difference": 0.055, "mean_absolute_difference_as_percent_of_the_mean_size": 0.0, "mean_absolute_difference_in_changes_between_members_as_percent_of_their_mean_size": 2.8}, "PBEsol against r²SCAN": {"on_each_member's_sign": {"agree": 2, "disagree": 0}, "on_each_pair's_order": {"agree": 1, "disagree": 0}, "mean_difference": -0.07, "mean_absolute_difference_as_percent_of_the_mean_size": 0.0, "mean_absolute_difference_in_changes_between_members_as_percent_of_their_mean_size": 1.8}}}, {"quantity": "shift from free Sn(NMe2)4's C bonded to 3 H and N, in eV", "methods_and_checks": ["Plane-wave PAW DFT in VASP 6.6.1, as the difference of total energies with and without a core hole, corrected on a surface for the hole's periodic images. Each functional takes the same structure, which r²SCAN+rVV10 in our DFT code relaxed, mostly from a learned potential's proposal. Each element's binding energies are tied to one measured line, so the functionals' agreement on their size shows little, and it's their changes between members that test them. The runs have a frozen core, and on our test molecules r²SCAN's 2p shifts of Al, Si, P and S were on average 6 to 7% larger than all-electron PySCF's, by up to 0.6 eV, and some metals' were off by as large a share or more. A small shift whose initial- and final-state parts nearly cancel can be off by a larger one. A member with unlike atoms of an element gives the sort that its note names. Unless the quantity names an element, that atom can be of another element from one member to the next, as the one that binds comes first. Outside metals each face has its own zero, its vacuum level, so a change of binding energy between faces includes that of their potentials, and spectra wouldn't show it as it stands. Members can differ in their site and coverage, and their own records have the known errors."], "members": [{"member": "aminated monoclinic HfO₂(001), with 3.8 bridging NH₂ and 3.8 bridging OH per nm²", "note": "1s of C in C8H25N4Sn, bonded to 3 H and N; the mean of 6 at -1.34 and 2 at -0.54 in r²SCAN; counted from free Sn(NMe2)4's C bonded to 3 H and N; its sort is unchecked against measurements", "r²SCAN": -1.14, "HSE06": -1.11, "PBEsol": -1.19}, {"member": "hydroxylated monoclinic HfO₂(001), with 7.6 bridging OH per nm²", "note": "1s of C in C8H25N4Sn, bonded to 3 H and N; counted from free Sn(NMe2)4's C bonded to 3 H and N; its sort is unchecked against measurements", "r²SCAN": -0.04, "HSE06": 0.01, "PBEsol": -0.09}], "agreement": {"margin": 0.1, "all methods": {"on_each_member's_sign": {"agree": 1, "disagree": 0, "too_close_to_tell": 1}, "on_each_pair's_order": {"agree": 1, "disagree": 0}}, "HSE06 against r²SCAN": {"on_each_member's_sign": {"agree": 1, "disagree": 0, "too_close_to_tell": 1}, "on_each_pair's_order": {"agree": 1, "disagree": 0}, "mean_difference": 0.04, "mean_absolute_difference_as_percent_of_the_mean_size": 6.8, "mean_absolute_difference_in_changes_between_members_as_percent_of_their_mean_size": 1.8}, "PBEsol against r²SCAN": {"on_each_member's_sign": {"agree": 1, "disagree": 0, "too_close_to_tell": 1}, "on_each_pair's_order": {"agree": 1, "disagree": 0}, "mean_difference": -0.05, "mean_absolute_difference_as_percent_of_the_mean_size": 8.5, "mean_absolute_difference_in_changes_between_members_as_percent_of_their_mean_size": 0.0}}}, {"quantity": "shift from the substrate's own line, of a surface atom that the species has changed, in eV", "methods_and_checks": ["Plane-wave PAW DFT in VASP 6.6.1, as the difference of total energies with and without a core hole, corrected on a surface for the hole's periodic images. Each functional takes the same structure, which r²SCAN+rVV10 in our DFT code relaxed, mostly from a learned potential's proposal. Each element's binding energies are tied to one measured line, so the functionals' agreement on their size shows little, and it's their changes between members that test them. The runs have a frozen core, and on our test molecules r²SCAN's 2p shifts of Al, Si, P and S were on average 6 to 7% larger than all-electron PySCF's, by up to 0.6 eV, and some metals' were off by as large a share or more. A small shift whose initial- and final-state parts nearly cancel can be off by a larger one. A member with unlike atoms of an element gives the sort that its note names. Unless the quantity names an element, that atom can be of another element from one member to the next, as the one that binds comes first. Outside metals each face has its own zero, its vacuum level, so a change of binding energy between faces includes that of their potentials, and spectra wouldn't show it as it stands. Members can differ in their site and coverage, and their own records have the known errors."], "members": [{"member": "aminated monoclinic HfO₂(001), with 3.8 bridging NH₂ and 3.8 bridging OH per nm²", "note": "4f7/2 of surface Hf bonded to 5 O and N, and to N of the species; its sort is unchecked against measurements", "r²SCAN": -0.05, "HSE06": -0.01, "PBEsol": -0.08}, {"member": "hydroxylated monoclinic HfO₂(001), with 7.6 bridging OH per nm²", "note": "4f7/2 of surface Hf bonded to 6 O, and to N of the species; its sort is unchecked against measurements", "r²SCAN": 0.06, "HSE06": 0.09, "PBEsol": 0.03}], "agreement": {"margin": 0.1, "all methods": {"on_each_member's_sign": {"agree": 0, "disagree": 0, "too_close_to_tell": 2}, "on_each_pair's_order": {"agree": 0, "disagree": 0, "too_close_to_tell": 1}}, "HSE06 against r²SCAN": {"on_each_member's_sign": {"agree": 0, "disagree": 0, "too_close_to_tell": 2}, "on_each_pair's_order": {"agree": 0, "disagree": 0, "too_close_to_tell": 1}, "mean_difference": 0.035, "mean_absolute_difference_as_percent_of_the_mean_size": null, "mean_absolute_difference_in_changes_between_members_as_percent_of_their_mean_size": 9.1}, "PBEsol against r²SCAN": {"on_each_member's_sign": {"agree": 0, "disagree": 0, "too_close_to_tell": 2}, "on_each_pair's_order": {"agree": 1, "disagree": 0}, "mean_difference": -0.03, "mean_absolute_difference_as_percent_of_the_mean_size": null, "mean_absolute_difference_in_changes_between_members_as_percent_of_their_mean_size": 0.0}}}]}